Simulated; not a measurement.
{"formula": "Mg2V2O7", "space_group": "P2_1/c", "property": "point defect", "of": {"defect": "Pm on Mg's site", "site": ["Mg", "4e", 0.3077, 0.1105, 0.1811]}, "method": {"name": "HSE06 supercell at one k-point, with the atoms held where r²SCAN left them after a search in PBEsol, and corrected for its size, with the 4f electrons of Pm held in the core, as many as Pm³⁺ has", "program": "VASP 6.6.1, with our DFT code for the band gap and the permittivities, and pydefect 0.10.1 for the correction", "known_error": "This sort of defect wasn't checked systematically, but donors' levels deeper than 0.1 eV were 0.3 eV from measured ones on average, and anion vacancies' 0.5 eV; any level at which the 4f shell of Pm gains or loses an electron is missing, and so is any charge that needs one."}, "notes": ["Charges from +1 to −1 were calculated, in a supercell of 88 atoms whose images lie 10.5 Å apart. There, at one mean-value k-point, away from Γ, VASP relaxed eleven defect structures with PBEsol, and then, with r²SCAN, the best at each charge that the defect held. A relaxation stops, often at its first step in the second functional, once it is predicted to gain under 4 meV more in the first or 8 meV in the second, and that gain is counted. One that runs out of steps may have up to 50 meV left. The size correction (after Kumagai and Oba) uses a static permittivity of 7.2 to 9.2 by axis. Of two sites it is on the one that is lowest at a charge of +1, by 0.39 eV in PBEsol. Its other charges were started only there, and on another site its levels may differ.", "The remaining notes are on the crystal's structure and ground state.", "In our tests on thirteen oxides of pentavalent V, the gap in r²SCAN was from 13% narrower than the measured one to 30% wider, and more often wider."], "caution": "Some of these results are doubtful; see the notes after them.", "structure": {"cell": {"a": 6.602, "b": 8.388, "c": 9.457, "beta": 100.71}, "sites": [["Mg", "4e", 0.1469, 0.1215, 0.4637], ["Mg", "4e", 0.3077, 0.1105, 0.1811], ["V", "4e", 0.1931, 0.02, 0.8143], ["V", "4e", 0.3595, 0.7419, 0.0308], ["O", "4e", 0.0288, 0.0781, 0.2472], ["O", "4e", 0.149, 0.6216, 0.9956], ["O", "4e", 0.1718, 0.1309, 0.9598], ["O", "4e", 0.2519, 0.1406, 0.6845], ["O", "4e", 0.3226, 0.6278, 0.652], ["O", "4e", 0.3917, 0.6297, 0.3767], ["O", "4e", 0.4295, 0.1307, 0.399]], "relaxed_in": "r²SCAN", "starting_structure": "a measured one from the Crystallography Open Database"}, "values": {"stable_charges": null, "transition_levels": null}, "ground_state": {"method": "r²SCAN", "program": "our DFT code", "energy_above_hull_meV_per_atom": 0, "magnetic_order": "none"}, "notes_on_the_results": {"notes": ["VASP then ran HSE06 on three of the defect's structures and on the perfect cell, with the atoms held. Those are the states that were stable in r²SCAN or might become so, and the hybrid hasn't tested any other charge. The valence-band top is the perfect cell's highest level, moved by r²SCAN's step from its k-point to the true top, and the gap of 4.8 eV is HSE06's by our DFT code.", "Its levels in HSE06 aren't settled, since not every run finished soundly.", "Counting from the valence-band top, the study from r²SCAN's energies, in the same gap, has (+1/0) at 3.71 eV.", "These further numbers aren't settled. By HSE06's own states, at +1 and 0, (+1/0) lies 0.87 eV below the conduction-band bottom."]}, "run_times": {"this_property": ["Our DFT code, r²SCAN single point (44 atoms, 24 k-points): 8 s on 16 vCPUs (AMD EPYC).", "Our DFT code, HSE06 single point with band energies (44 atoms, 12 k-points, bands at 3 k-points): 3.8 min on 16 vCPUs (AMD EPYC).", "Our DFT code, r²SCAN single point with band energies (44 atoms, 36 k-points, bands at 4 k-points): 12 s on 16 vCPUs (AMD EPYC).", "Our DFT code, r²SCAN DFPT Γ-point phonons, permittivity and Born charges with their ground state (44 atoms, 24 k-points, further k-points of its own for the field's response): 3.5 min on 16 vCPUs (AMD EPYC).", "pydefect, finite-size charge corrections, 12 runs: 2 to 3 s each on 4 vCPUs, summing to 25 s.", "Its runs, timed or not, include those on the perfect crystal, and the semilocal search for the defect's structures."]}}